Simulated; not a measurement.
{"material": "P2₁/c Co₂Al₉(101) on Pm-3n Nb₃Au(111)", "family": "joints between two conductors", "design": {"substrate": "Nb3Au", "film": "Co2Al9", "fit": 1}, "method": "One abrupt interface between two stoichiometric slabs in vacuum, at 0 K, with the film strained to the substrate. Indices are on the axes of each space group's standard setting. Each crystal was relaxed beforehand in r²SCAN+rVV10 in VASP. The learned potential PET-MAD ranked its faces and endings, and with D3 chose the arrangement, and but for magnetic metals and some other magnets set the film's thinning and inner displacements and each slab's far face, which DFT holds as they are. r²SCAN+rVV10 in our DFT code (PAW, 480 eV, dipole correction) relaxed up to 6 Å on each side of the interface, and the same atoms of each slab alone, for up to three pairs of endings. The values are those of the pair with the highest work of separation less the cost of its two cuts, which is the potential's less what the bare slabs gain in DFT.", "check_against_measurements": {"summary": "The works were compared with published values for 30 pairs. The 6 pairs of solid elements, whose values rest on estimated surface energies, were 0.27 J/m² off (root mean square), but the 24 of a metal on a carbide, nitride or boride, mostly measured as liquid drops and then raised by 28% (the median by which the solid metals' calculated surface energies exceed their liquids' measured surface tensions), were 1.3 J/m² too high on average, and their differences hardly beat predicting none (1.15 against 1.26 J/m²). The work functions of 41 faces, nearly all of elements, were 0.31 eV off, and 0.11 eV too low on average. Works between other compounds, and the distance, are unchecked. About a fifth of the library was added after this comparison: most of its magnets, ordered alloys and semimetals, every crystal of over 24 atoms, and those with Pr, Nd or a noble gas.", "properties": {"work of separation": {"bar": "missed, with an error in a change of 1.18 J/m², against a bar of 0.45 and 1.44 for predicting no change", "least_change_taken_as_resolved": "1.45 J/m²"}, "contact potential": {"bar": "missed, with an error in a change of 0.41 eV, against a bar of 0.30 and 0.82 for predicting no change", "least_change_taken_as_resolved": "0.45 eV"}}}, "warnings": ["Nothing tests how far the two crystals would react in time, or whether this interface could be grown. Other faces, endings or oxygen contents can give very different values."], "caution": "Some of these results are doubtful; see the notes after them.", "substrate": {"formula": "Nb3Au", "space_group": "Pm-3n", "lattice_lengths_A": [5.203, 5.203, 5.203], "face": "(111)", "cells_in_the_ending": 1, "outer_planes_before_relaxing": "Nb₃, Au at 0.8 Å, Nb₃ at 1.5 Å, Au at 2.3 Å", "on_the_relaxed_bare_face": "each element's outermost atom lies at a depth of 0.0 Å for Nb and 0.4 Å for Au", "bare_work_function_eV": 3.99}, "film": {"formula": "Co2Al9", "space_group": "P2_1/c", "lattice_lengths_A": [6.127, 6.216, 8.448], "face": "(101)", "cells_in_the_ending": 1, "outer_planes_before_relaxing": "CoAl, Al₂ at 0.4 Å, Al₂ at 0.7 Å, Al₂ at 1.1 Å", "on_the_relaxed_bare_face": "each element's outermost atom lies at a depth of 0.0 Å for Co and 0.1 Å for Al", "note": "The lattice lengths are the unstrained crystal's, and the bare levels the strained film's.", "bare_work_function_eV": 4.25}, "fit": "2 cells of Co₂Al₉(101) on 3 of Nb₃Au(111), with [010] along [1-21], in 140.7 Å² and 206 atoms; the film is strained by +2.5% and +1.5% in the plane and −1.3% along its normal", "values": {"work_of_separation_J_per_m2": 3.99, "shortest_distance_across_A": 2.42, "contact_potential_eV": 0.26}, "standard_errors": {"work_of_separation_J_per_m2": 0.08}, "definitions": {"work_of_separation_J_per_m2": "The energy to part the interface into two relaxed slabs, with the film still strained.", "shortest_distance_across_A": "The shortest distance between an atom of the substrate and one of the film.", "contact_potential_eV": "The film's work function less the substrate's, on the bare faces that join.", "standard_errors": "Rough allowances for tied endings, a field in a slab, charge in r²SCAN's bands or a semimetal's gap on the k-mesh. They aren't statistical, and leave out the method's own error."}, "search": ["the learned potential PET-MAD, with D3's dispersion, relaxed 120 placings of 6 pairs of endings, and has a work of separation of 4.18 J/m² for this one", "Nb₃Au ends, before relaxing and in one cell of its face, in Nb₃, Au at 0.8 Å, Nb₃ at 1.5 Å, Au at 2.3 Å", "Co₂Al₉ ends, before relaxing and in one cell of its face, in CoAl, Al₂ at 0.4 Å, Al₂ at 0.7 Å, Al₂ at 1.1 Å"], "other_endings": ["in the same DFT with Co₂Al₉ ending in Al, CoAl at 0.5 Å, Al₂ at 0.8 Å, Al₂ at 1.2 Å, which ranks 0.13 J/m² behind: contact potential +0.26 eV and work of separation 3.83 J/m², with a bare work function of 4.25 eV for Co₂Al₉ and Al–Au nearest across (its joined cell's furthest atom, of Al, moved 1.75 Å; less sure, for a rearranged joined cell)", "in the same DFT with Co₂Al₉ ending in Co, Al at 0.5 Å, CoAl at 1.0 Å, Al₂ at 1.3 Å, which ranks 0.20 J/m² behind: contact potential +0.27 eV and work of separation 3.90 J/m², with a bare work function of 4.26 eV for Co₂Al₉ and Co–Nb nearest across (its joined cell's furthest atom, of Nb, moved 1.87 Å; less sure, for a rearranged joined cell)", "another pair of endings ties with the first, in this ranking or in the potential's alone, so its values could have come first"], "bonding": "shortest distance across 2.42 Å (Co–Au, the film's atom first); contacts within 1.17 times their covalent radii and 0.7 Å of both atoms' shortest: Co–Au 0.7 per nm² at 2.42 Å, Co–Nb 9.2 per nm² at 2.49–3.37 Å, Al–Au 2.8 per nm² at 2.49–2.74 Å, Al–Nb 41.2 per nm² at 2.64–3.32 Å", "structure": {"cell_A": [[0.0, 12.746, 0.0], [-11.038, -6.373, 0.0], [0.0, 0.0, 36.0]], "symbols": "Au Nb Nb Nb Au Nb Nb Nb Au Nb Nb Nb Au Nb Nb Nb Au Nb Nb Nb Au Nb Nb Nb Au Nb Nb Nb Au Nb Nb Nb Au Nb Nb Nb Au Nb Nb Nb Au Nb Nb Nb Au Nb Nb Nb Au Nb Nb Nb Au Nb Nb Nb Au Nb Nb Nb Au Nb Nb Nb Au Nb Nb Nb Au Nb Nb Nb Au Nb Nb Nb Au Nb Nb Nb Au Nb Nb Nb Au Nb Nb Nb Au Nb Nb Nb Au Nb Nb Nb Al Co Al Al Al Al Al Al Al Al Co Al Co Al Al Al Al Al Al Al Al Co Al Co Al Al Al Al Al Al Al Al Co Al Co Al Al Al Al Al Al Al Al Co Al Co Al Al Al Al Al Al Al Al Co Al Co Al Al Al Al Al Al Al Al Co Al Co Al Al Al Al Al Al Al Al Co Al Co Al Al Al Al Al Al Al Al Co Al Co Al Al Al Al Al Al Al Al Co Al Co Al Al Al Al Al Al Al Al Co", "substrate_atoms": 96, "positions_from_the_learned_potential_A": [[-7.37, 4.25, 6.51], [-4.41, 4.79, 7.19], [-5.63, 0.17, 7.19], [-8.37, 1.43, 7.19], [-3.68, 2.12, 7.7], [-6.3, 5.84, 8.53], [-9.27, 4.37, 8.53], [-6.51, 2.54, 8.53], [-7.36, -0.0, 9.46], [-4.58, 0.53, 9.96], [-1.86, 2.14, 9.96], [-4.61, 3.7, 9.96], [-7.36, 4.25, 10.74], [-6.41, 1.63, 11.54], [-1.89, 0.0, 11.54], [-10.1, 4.74, 11.54], [-3.68, 2.12, 12.25], [-8.27, 2.66, 13.04], [-5.52, 4.28, 13.0], [-8.24, 5.8, 13.01], [-7.39, -0.01, 13.76], [-2.8, 3.86, 14.39], [-5.65, 2.09, 14.45], [-2.67, 0.41, 14.4], [-7.32, 4.24, 15.31], [-4.67, 4.96, 16.01], [-5.54, -0.03, 16.09], [-8.16, 1.58, 16.14], [-3.66, 2.07, 16.22], [-6.68, 5.93, 17.66], [-9.17, 4.0, 17.5], [-6.04, 2.85, 17.55], [-0.01, 4.25, 6.51], [-8.09, -1.59, 7.19], [-9.31, 6.54, 7.19], [-1.01, 1.43, 7.19], [-7.36, 8.49, 7.7], [-9.98, -0.53, 8.53], [-1.91, 4.37, 8.53], [-10.19, -3.83, 8.53], [-11.04, 6.37, 9.46], [-8.25, 6.91, 9.96], [-5.54, 8.52, 9.96], [-8.29, -2.68, 9.96], [-0.0, 4.25, 10.74], [-10.09, -4.74, 11.54], [-5.57, 6.37, 11.54], [-2.74, 4.74, 11.54], [-7.36, -4.25, 12.25], [-0.92, 2.62, 13.0], [-9.24, -2.11, 13.0], [-0.94, 5.9, 12.98], [-10.97, 6.31, 13.73], [-6.45, -2.62, 14.53], [-9.24, -4.25, 14.49], [-6.48, 6.92, 14.57], [-0.13, 4.29, 15.2], [-8.39, -1.53, 15.94], [-9.17, 6.32, 16.01], [-0.93, 1.44, 15.94], [-7.43, -4.19, 16.67], [-10.35, -0.61, 17.62], [-2.07, 3.98, 17.4], [-10.25, -3.65, 17.27], [-3.69, -2.12, 6.51], [-0.73, 11.16, 7.19], [-1.95, 6.54, 7.19], [-4.69, 7.8, 7.19], [-0.0, 8.49, 7.7], [-2.62, -0.53, 8.53], [-5.59, -2.0, 8.53], [-2.83, 8.91, 8.53], [-3.68, 6.37, 9.46], [-0.9, 6.91, 9.96], [-9.22, 2.14, 9.96], [-0.93, 10.07, 9.96], [-3.68, 10.62, 10.74], [-2.74, 8.0, 11.54], [-9.25, 0.0, 11.54], [-6.42, -1.63, 11.54], [-11.04, 2.12, 12.25], [-4.58, 9.1, 13.02], [-1.84, 10.59, 12.98], [-4.65, -0.53, 13.02], [-3.72, 6.45, 13.73], [-10.1, 3.67, 14.55], [-1.84, 8.46, 14.54], [-10.11, 0.52, 14.56], [-3.65, -2.07, 15.3], [-0.9, 11.15, 16.05], [-1.99, 6.34, 16.12], [-4.61, 8.03, 15.98], [-10.98, 2.03, 16.66], [-2.77, -0.63, 17.79], [-5.5, -2.27, 17.49], [-2.48, 9.09, 17.42], [-5.95, 5.25, 29.49], [-3.77, 4.59, 28.98], [-0.02, 9.98, 28.95], [-2.56, 2.59, 28.68], [-8.24, 4.27, 28.67], [-10.12, 6.15, 28.38], [-5.31, 2.88, 28.34], [-7.23, 7.16, 28.04], [-1.75, 5.76, 28.27], [-4.35, 6.63, 27.87], [-0.64, 1.53, 27.76], [-9.47, -4.18, 27.28], [-7.28, 2.96, 26.86], [-3.54, 4.23, 26.7], [-6.22, 5.13, 26.45], [-0.71, 9.91, 26.35], [-2.5, 7.86, 26.12], [-8.99, 4.69, 26.05], [-10.8, -5.97, 25.77], [-5.24, 8.34, 25.72], [-7.93, 7.38, 25.43], [-4.22, 6.18, 25.39], [-2.01, 5.43, 24.89], [-10.82, 4.67, 24.45], [-7.13, 3.44, 24.42], [-9.8, 2.47, 24.14], [-4.3, 4.12, 24.08], [-6.09, 6.16, 23.81], [-1.49, 9.35, 23.73], [-3.37, 7.33, 23.45], [-8.79, 5.63, 23.45], [-0.46, 0.21, 23.09], [-7.79, 7.82, 23.01], [-5.7, 8.7, 22.23], [-3.32, 2.95, 22.16], [-10.64, 4.21, 22.03], [-2.29, 5.27, 21.86], [-7.76, 3.59, 21.81], [-9.51, -5.24, 21.41], [-5.01, 4.74, 21.5], [-6.97, 6.54, 20.93], [-0.96, 2.17, 21.37], [-4.0, 7.27, 20.7], [-0.48, -0.12, 20.6], [-9.17, 5.06, 20.0], [-6.79, 4.36, 19.72], [-2.87, 3.47, 19.95], [-5.37, 2.46, 20.18], [-0.8, 10.55, 19.21], [-1.92, 6.34, 18.96], [-8.03, 2.28, 19.32], [-10.85, 6.24, 18.07], [-4.46, 5.08, 18.75], [-8.65, 7.46, 18.75], [-4.06, 7.49, 18.29], [-5.95, -1.12, 29.49], [-3.77, -1.78, 28.98], [-0.02, 3.61, 28.95], [-2.56, 8.96, 28.68], [-8.24, -2.1, 28.67], [-10.12, -0.22, 28.38], [-5.31, 9.25, 28.34], [-7.23, 0.78, 28.04], [-1.75, -0.62, 28.27], [-4.35, 0.26, 27.87], [-0.64, 7.9, 27.76], [-9.47, 2.19, 27.28], [-7.28, -3.41, 26.86], [-3.54, 10.6, 26.7], [-6.22, -1.24, 26.45], [-0.71, 3.54, 26.35], [-2.5, 1.48, 26.12], [-8.99, -1.69, 26.05], [-10.8, 0.4, 25.77], [-5.24, 1.97, 25.72], [-7.93, 1.01, 25.43], [-4.22, -0.2, 25.39], [-2.01, -0.94, 24.89], [-10.82, -1.7, 24.45], [-7.13, -2.93, 24.42], [-9.8, -3.9, 24.14], [-4.3, -2.25, 24.08], [-6.09, -0.22, 23.81], [-1.49, 2.97, 23.73], [-3.28, 0.82, 23.4], [-8.77, -0.71, 23.44], [-0.44, 6.72, 23.13], [-7.75, 1.47, 23.12], [-5.49, 2.17, 22.79], [-3.41, 9.33, 22.1], [-10.6, -2.02, 22.1], [-2.2, 11.31, 21.71], [-8.0, -2.85, 21.64], [-9.59, 1.53, 21.58], [-4.91, -1.44, 21.65], [-6.88, 0.35, 21.2], [-1.46, 8.42, 21.03], [-3.1, 0.8, 20.69], [-0.24, 6.34, 20.7], [-9.06, -0.72, 20.21], [-6.59, -1.81, 19.99], [-3.79, 9.9, 19.7], [-6.1, 8.46, 19.22], [-0.24, 4.1, 19.55], [-1.34, 1.67, 18.8], [-8.28, -2.61, 18.59], [-10.64, 1.77, 19.13], [-5.09, -0.11, 19.13], [-7.47, -0.16, 18.13], [-3.77, 1.74, 18.61]], "relaxed_positions_A": [[-7.37, 4.25, 6.51], [-4.41, 4.79, 7.19], [-5.63, 0.17, 7.19], [-8.37, 1.43, 7.19], [-3.68, 2.12, 7.7], [-6.3, 5.84, 8.53], [-9.27, 4.37, 8.53], [-6.51, 2.54, 8.53], [-7.36, -0.0, 9.46], [-4.58, 0.53, 9.96], [-1.86, 2.14, 9.96], [-4.61, 3.7, 9.96], [-7.36, 4.25, 10.74], [-6.41, 1.63, 11.54], [-1.89, 0.0, 11.54], [-10.1, 4.74, 11.54], [-3.68, 2.12, 12.25], [-8.31, 2.65, 13.03], [-5.51, 4.26, 13.01], [-8.27, 5.84, 13.01], [-7.41, -0.0, 13.79], [-2.78, 3.8, 14.39], [-5.61, 2.06, 14.42], [-2.69, 0.43, 14.41], [-7.37, 4.2, 15.26], [-4.66, 4.84, 15.96], [-5.56, 0.04, 16.1], [-8.34, 1.56, 16.17], [-3.64, 2.08, 16.28], [-6.6, 5.79, 17.57], [-9.19, 4.05, 17.5], [-6.18, 2.65, 17.46], [-0.01, 4.25, 6.51], [-8.09, -1.59, 7.19], [-9.31, 6.54, 7.19], [-1.01, 1.43, 7.19], [-7.36, 8.49, 7.7], [-9.98, -0.53, 8.53], [-1.91, 4.37, 8.53], [-10.19, -3.83, 8.53], [-11.04, 6.37, 9.46], [-8.25, 6.91, 9.96], [-5.54, 8.52, 9.96], [-8.29, -2.68, 9.96], [-0.0, 4.25, 10.74], [-10.09, -4.74, 11.54], [-5.57, 6.37, 11.54], [-2.74, 4.74, 11.54], [-7.36, -4.25, 12.25], [-0.91, 2.58, 13.02], [-9.2, -2.13, 13.01], [-0.92, 5.89, 12.99], [-10.98, 6.31, 13.75], [-6.46, -2.62, 14.48], [-9.2, -4.26, 14.52], [-6.44, 6.9, 14.53], [-0.08, 4.28, 15.2], [-8.32, -1.58, 16.01], [-9.18, 6.33, 16.03], [-0.92, 1.45, 15.99], [-7.32, -4.23, 16.68], [-10.25, -0.61, 17.61], [-1.96, 4.04, 17.46], [-10.16, -3.69, 17.31], [-3.69, -2.12, 6.51], [-0.73, 11.16, 7.19], [-1.95, 6.54, 7.19], [-4.69, 7.8, 7.19], [-0.0, 8.49, 7.7], [-2.62, -0.53, 8.53], [-5.59, -2.0, 8.53], [-2.83, 8.91, 8.53], [-3.68, 6.37, 9.46], [-0.9, 6.91, 9.96], [-9.22, 2.14, 9.96], [-0.93, 10.07, 9.96], [-3.68, 10.62, 10.74], [-2.74, 8.0, 11.54], [-9.25, 0.0, 11.54], [-6.42, -1.63, 11.54], [-11.04, 2.12, 12.25], [-4.6, 9.05, 13.02], [-1.84, 10.6, 13.0], [-4.65, -0.53, 13.04], [-3.68, 6.42, 13.75], [-10.16, 3.66, 14.56], [-1.86, 8.49, 14.55], [-10.14, 0.57, 14.52], [-3.67, -2.1, 15.34], [-0.93, 11.16, 16.1], [-1.93, 6.32, 16.08], [-4.61, 8.0, 16.03], [-11.15, 2.06, 16.73], [-2.77, -0.51, 17.76], [-5.53, -2.11, 17.55], [-2.81, 8.95, 17.64], [-5.87, 5.36, 29.56], [-3.69, 4.69, 29.05], [0.07, 10.09, 29.02], [-2.47, 2.69, 28.75], [-8.16, 4.38, 28.74], [-10.04, 6.26, 28.46], [-5.23, 2.98, 28.42], [-7.15, 7.26, 28.11], [-1.66, 5.86, 28.34], [-4.26, 6.74, 27.94], [-0.55, 1.63, 27.83], [-9.39, -4.08, 27.35], [-7.2, 3.07, 26.94], [-3.46, 4.34, 26.77], [-6.13, 5.24, 26.52], [-0.63, 10.02, 26.42], [-2.42, 7.96, 26.19], [-8.91, 4.79, 26.12], [-10.72, -5.87, 25.84], [-5.16, 8.45, 25.8], [-7.85, 7.48, 25.5], [-4.14, 6.28, 25.46], [-1.92, 5.53, 24.96], [-10.74, 4.77, 24.52], [-7.04, 3.55, 24.49], [-9.72, 2.58, 24.21], [-4.22, 4.22, 24.15], [-6.0, 6.26, 23.88], [-1.41, 9.45, 23.81], [-3.33, 7.43, 23.47], [-8.7, 5.75, 23.5], [-0.34, 0.3, 23.15], [-7.67, 7.93, 23.03], [-5.59, 8.77, 22.11], [-3.23, 3.07, 22.26], [-10.58, 4.3, 22.09], [-2.19, 5.4, 21.95], [-7.71, 3.68, 21.88], [-9.39, -5.13, 21.39], [-4.92, 4.86, 21.52], [-6.84, 6.67, 20.85], [-0.88, 2.21, 21.43], [-3.8, 7.36, 20.53], [-0.37, -0.07, 20.63], [-9.16, 5.08, 20.04], [-6.8, 4.45, 19.78], [-2.69, 3.59, 20.08], [-5.39, 2.55, 20.23], [-0.89, 10.54, 19.13], [-1.68, 6.33, 19.01], [-8.03, 2.4, 19.41], [-10.85, 6.26, 18.12], [-4.56, 4.53, 18.7], [-8.5, 7.4, 18.73], [-3.75, 6.61, 17.9], [-5.87, -1.02, 29.56], [-3.69, -1.68, 29.05], [0.07, 3.72, 29.02], [-2.47, 9.06, 28.75], [-8.16, -1.99, 28.74], [-10.04, -0.11, 28.46], [-5.23, 9.36, 28.42], [-7.15, 0.89, 28.11], [-1.66, -0.51, 28.34], [-4.26, 0.37, 27.94], [-0.55, 8.0, 27.83], [-9.39, 2.29, 27.35], [-7.2, -3.31, 26.94], [-3.46, 10.71, 26.77], [-6.13, -1.14, 26.52], [-0.63, 3.64, 26.42], [-2.42, 1.59, 26.19], [-8.91, -1.58, 26.12], [-10.72, 0.51, 25.84], [-5.16, 2.07, 25.8], [-7.85, 1.11, 25.5], [-4.14, -0.09, 25.46], [-1.92, -0.84, 24.96], [-10.74, -1.6, 24.52], [-7.04, -2.83, 24.49], [-9.72, -3.8, 24.21], [-4.22, -2.15, 24.15], [-6.0, -0.11, 23.88], [-1.41, 3.08, 23.81], [-3.2, 0.93, 23.46], [-8.69, -0.61, 23.51], [-0.34, 6.82, 23.2], [-7.67, 1.58, 23.22], [-5.41, 2.28, 22.84], [-3.34, 9.45, 22.14], [-10.52, -1.95, 22.15], [-2.13, 11.44, 21.73], [-7.88, -2.7, 21.75], [-9.5, 1.6, 21.62], [-4.85, -1.26, 21.74], [-6.85, 0.45, 21.26], [-1.37, 8.52, 21.08], [-3.1, 0.93, 20.73], [-0.14, 6.39, 20.79], [-8.99, -0.67, 20.24], [-6.51, -1.63, 20.04], [-3.86, 10.21, 19.78], [-5.61, 8.21, 18.78], [-0.09, 4.14, 19.59], [-1.32, 1.72, 18.84], [-8.15, -2.65, 18.71], [-10.57, 1.81, 19.14], [-5.08, 0.13, 19.1], [-7.47, -0.08, 18.17], [-3.72, 2.01, 18.7]], "largest_force_eV_per_A": 0.069}, "notes_on_the_results": {"warnings": ["The joined cell has rearranged, moving an atom of Al in Co₂Al₉ by 2.0 Å, and another search could end elsewhere."]}, "run_times": ["structure search with the learned potential PET-MAD and D3 (206 atoms): 996 s on 16 vCPUs (AMD EPYC).", "r²SCAN+rVV10 relaxation of a slab in our DFT code, 7 runs (96 to 206 atoms): 136 to 1,560 s each on 16 vCPUs (Intel Xeon).", "r²SCAN+rVV10 single point of a slab in our DFT code, 3 runs (206 atoms): 391 to 528 s each on 60 vCPUs (AMD EPYC, Intel Xeon).", "r²SCAN+rVV10 single point of a slab in our DFT code, 4 runs (96 to 110 atoms): 97 to 281 s each on 16 vCPUs (Intel Xeon)."]}